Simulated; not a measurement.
{"formula": "RuIr2", "space_group": "P-3m1", "property": "surface energy and work function", "of": {"face": "(1 0 -1 0)", "termination": "half a plane of Ru, with Ir at 0.78 Å beneath it as cut"}, "method": {"name": "r²SCAN on a slab", "program": "dft", "known_error": "In our r²SCAN tests, work functions were 0.2 eV too low on average and up to 0.7 (37 faces of 16 crystals), and five elements' mean surface energies within 21% of measurement; compounds' are untested."}, "notes": ["The surface stress is rough: in our test on one face of a metal, it went from 0.8 to 1.9 N/m with the mesh and the thickness.", "The cut leaves half of one plane on each side, and a face that ends in a whole plane can have very different values.", "The cut breaks 27.9 Ir–Ir (2.70 to 2.76 Å), 16.7 Ru–Ir (2.68 Å) and 11.2 Ru–Ru (2.70 Å) bonds per nm², for the two new faces together.", "The slab is bare and stoichiometric. A learned potential (PET-OMat) chose its cut and starting positions, from which r²SCAN relaxed it. A reconstruction may have been missed, and no other thickness was tried.", "The values leave out spin–orbit coupling."], "structure": {"cell": {"a": 2.701, "c": 6.635}, "sites": [["Ru", "1a", 0, 0, 0], ["Ir", "2d", "1/3", "2/3", 0.328]], "relaxed_in": "r²SCAN", "starting_structure": "a calculated one from the Alexandria database", "slab": {"atoms": 42, "thickness_A": 16.4, "surface_cell": {"a": 2.7, "b": 13.27, "gamma": 90.0}}}, "values": {"surface_energy_J_per_m2": 3.14, "work_function_eV": 4.99, "tensile_surface_stress_averaged_over_directions_N_per_m": 3.1, "outer_atoms_move_out_from_slab_middle_A": {"Ru": -0.18}}, "ground_state": {"method": "r²SCAN", "program": "dft", "energy_above_hull_meV_per_atom": 23, "magnetic_order": "none"}, "notes_on_the_results": {"notes": ["Another cut of this face gives 3.13 J/m², as the mean of its two sides."]}, "run_times": {"this_property": ["The learned potential PET-OMat, first guess at the structure, which DFT may not use (3 atoms): 8 s on 4 vCPUs (Intel Xeon).", "The learned potential PET-OMat, screening and relaxations of candidate slabs, 3 runs (at most 112 atoms): from 22 s (1 face) to 65 s (14 faces) on 16 vCPUs (AMD EPYC), summing to 1.9 min.", "r²SCAN relaxation in a fixed cell, 3 runs (cell with vacuum): from 7 s (6 atoms, 196 k-points, 4 steps) to 2.2 min (21 atoms, 84 k-points, 5 steps) on 4 vCPUs (Intel Xeon 6975P-C), summing to 4.1 min.", "r²SCAN relaxation in a fixed cell (42 atoms, 42 k-points, cell with vacuum, 6 steps): 71 s on 16 vCPUs (Intel Xeon).", "r²SCAN single point, 7 runs: from 12 s (6 atoms, 400 k-points, cell with vacuum) to 5.6 min (21 atoms, 160 k-points, cell with vacuum) on 4 vCPUs, summing to 13 min.", "r²SCAN single point (42 atoms, 100 k-points, cell with vacuum): 2.2 min on 16 vCPUs (Intel Xeon).", "Together these used 2.5 vCPU-hours.", "These runs were for 4 cuts of its faces together."]}}